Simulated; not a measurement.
{"formula": "Sc3TiCo2", "space_group": "Cmcm", "property": "orbital make-up of the electronic states", "method": {"name": "r²SCAN, with Löwdin's projections of the states", "program": "our DFT code", "known_error": "In our tests on 61 crystals, our DFT code and VASP agreed within 0.05 eV on a centre and 1 point on a share nine times in ten, but another choice of orbitals often changes a share by 10 to 60% of itself, and typically moves a centre by 0.1 eV, or by 0.3 for an early metal's d and 0.7 for a metal's p."}, "notes": ["Our DFT code projects the states on free atoms' orbitals, made orthogonal by Löwdin's method, and our own script averages over energy, so counts and shares are approximate.", "A shell's centre is the mean energy of the middle 80% of its filled states, over all its element's atoms, and its marks are the means around their 10% and 90% points. Its count includes its share of the bonds, so a formally empty shell has one too.", "Energies are from the Fermi level, and states are counted down to −12 eV, or −17 for Sc 3d and Ti 3d. A shell may have gaps between its marks, so its centre is a mean and needn't be a level. Weight in a distant band can pull a mark far out, and the centre too.", "Densities of states are of both spins, and are converged to about 5%, except beside narrow peaks and in dips. Those at the Fermi level are averaged over about 0.1 eV, so beside a steep edge they take in its tail.", "The rest of the states lies in shells that aren't named, such as most elements' outer s, or in no orbital, as between the atoms. Most metals' empty p shells aren't projected on, so their neighbours' counts and shares take in part of that weight.", "The d shell of Sc is wide enough to take in part of the neighbours' states, so its weight in the filled states and at the Fermi level can be too high.", "The remaining notes are on the crystal's structure and ground state.", "r²SCAN puts the magnetic metals Cr, Fe and Co too low in energy beside many of their compounds, so one that has been made can seem unstable, most of all where that element is among its competing phases.", "r²SCAN can give a metal moments that are too large, or that the real one lacks, and can choose the wrong order."], "structure": {"cell": {"a": 8.635, "b": 8.838, "c": 5.549}, "sites": [["Sc", "4c", 0, 0.0809, 0.25], ["Sc", "8g", 0.1799, 0.7529, 0.25], ["Ti", "4c", 0, 0.4391, 0.25], ["Co", "8e", 0.2648, 0, 0]], "relaxed_in": "r²SCAN", "starting_structure": "a calculated one from the Alexandria database"}, "values": {"filled_shells": {"Sc 3d": {"electrons_per_atom": 1.9, "centre_eV": -1.56, "lower_mark_eV": -3.1, "upper_mark_eV": -0.3}, "Ti 3d": {"electrons_per_atom": 2.9, "centre_eV": -1.63, "lower_mark_eV": -3.0, "upper_mark_eV": -0.3}, "Co 3d": {"electrons_per_atom": 8.0, "centre_eV": -1.87, "lower_mark_eV": -2.7, "upper_mark_eV": -0.9}}, "states_at_the_fermi_level_per_eV_per_atom": 0.66, "mean_states_per_eV_per_atom_in_ranges_from_the_fermi_level": {"−1.5 to 0 eV": 1.16, "−0.3 to 0 eV": 0.79, "0 to 0.3 eV": 0.71, "0 to 1.5 eV": 1.27}, "shares_at_the_fermi_level_percent": {"Sc 3d": 45, "Ti 3d": 19, "Co 3d": 16, "the rest": 20}, "states_at_the_fermi_level_per_eV_per_atom_of_its_element": {"Sc 3d": 0.6, "Ti 3d": 0.74, "Co 3d": 0.32}}, "ground_state": {"method": "r²SCAN", "program": "our DFT code", "energy_above_hull_meV_per_atom": 117, "magnetic_order": "ferrimagnetic"}, "notes_on_the_results": {"notes": ["Within 1.5 eV of the Fermi level the density of states, per eV and atom and averaged over about 0.1 eV, is highest (1.96) at +1.45 eV. Within 1.5 eV of the Fermi level it is lowest (0.66) at the Fermi level."]}, "run_times": {"this_property": ["Our DFT code, r²SCAN single point with density of states (12 atoms, 252 k-points, 1,452-point k-mesh for the density of states, spin-polarised): 87 s on 16 vCPUs (AMD EPYC)."]}}